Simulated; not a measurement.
{"formula": "CuGaCrO4", "space_group": "P4_122", "property": "relaxed structure and formation energy", "method": {"name": "r²SCAN+U (U = 1 eV on Cr)", "program": "dft", "known_error": "On oxides and halides with a U in our tests, it missed measured formation enthalpies by 0.03 eV per atom and volumes by 1% on average. Its competing phases and elements may have used any of our builds. Put on one zero, their energies agreed within 0.13 meV per atom in nine of ten, but about one magnetic run in fifty ended in another state."}, "notes": ["A learned potential took the relaxation's first steps, and DFT finished it. No distortion of lower symmetry was looked for, except any that an order of spins or orbitals brings, so the crystal may be unstable against one.", "The hull is built from a list of measured and predicted phases of these elements, in the same method. Most of those were relaxed by a learned potential and then loosely by DFT, which in a few left the potential's cell as it was.", "The energies of the metals with a U, and of O₂, F₂ and Cl₂, each have a shift that is fitted to measured formation enthalpies.", "A label such as O1 counts that element's sites, in the structure's order.", "Our list of phases has no other structure of this formula, so none was compared.", "r²SCAN binds monovalent Cu in oxides too weakly against divalent Cu and the metal, by about 0.1 eV for each Cu atom in our test against measurement. So it makes Cu₂O unstable against CuO and Cu, though the real one is stable.", "r²SCAN+U can choose the wrong magnetic order, or give one to a crystal that really has none."], "caution": "Some of these results are doubtful; see the notes after them.", "values": {"formation_energy_eV_per_atom": -1.822, "energy_above_hull_meV_per_atom": 44, "band_gap_eV": 0.4, "gap_is_direct": true, "least_direct_gap_eV": 0.4, "density_g_per_cm3": 5.8, "volume_Å3_per_atom": 10.19, "magnetic_order": "ferrimagnetic", "kind_of_order_is_decided_in_this_method": true, "net_moment_μB_per_formula_unit": 2.0, "dimensions_of_bonding": 3, "is_polar": false, "nearest_neighbours_Å": {"Cu–O": 1.96, "Ga–O": 1.97, "Cr–O": 1.98}, "neighbours": {"Cu": "4 O (2 at 1.96 and 2 at 1.99 Å) [CuO₄ tetrahedron, angles 103 to 121°]", "Ga": "6 O (2 at 1.97, 2 at 1.99 and 2 at 2.00 Å) [GaO₆ octahedron, angles 81 to 99°]", "Cr": "6 O (4 at 1.98 and 2 at 1.99 Å) [CrO₆ octahedron, angles 82 to 98°]", "O1": "2 Ga at 1.97 and 1.99 Å, 1 Cu at 1.99 Å and 1 Cr at 1.99 Å", "O2": "1 Cu at 1.96 Å, 2 Cr at 1.98 Å and 1 Ga at 2.00 Å"}, "shortest_distances_of_other_pairs_Å": {"Ga–Ga": 2.89, "Cr–Cr": 2.89, "Ga–Cr": 2.9, "Cu–Cr": 3.29, "Cu–Ga": 3.31, "Cu–Cu": 3.57}, "lowest_mixture_of_other_formulas": [{"formula": "Cr2O3", "space_group": "R-3c", "share_of_atoms": 0.357, "formation_energy_eV_per_atom": -2.375, "structure_is_from": "the Materials Project"}, {"formula": "Ga2O3", "space_group": "C2/m", "share_of_atoms": 0.357, "formation_energy_eV_per_atom": -2.176, "structure_is_from": "the Materials Project"}, {"formula": "CuO", "space_group": "C2/c", "share_of_atoms": 0.286, "formation_energy_eV_per_atom": -0.845, "structure_is_from": "the Materials Project"}], "energy_above_that_mixture_meV_per_atom": 44}, "structure": {"cell": {"a": 6.039, "c": 7.821}, "sites": [["Cu", "4c", 0.2522, 0.2522, 0.375], ["Ga", "4a", 0, 0.2491, 0], ["Cr", "4b", 0.5, 0.2509, 0], ["O", "8d", 0.0349, 0.2508, 0.7491], ["O", "8d", 0.2513, 0.4655, 0.0014]], "relaxed_in": "r²SCAN+U (U = 1 eV on Cr)", "before_relaxation": {"source": "a calculated one from the Open Quantum Materials Database", "space_group": "P4_122", "cell": {"a": 6, "c": 7.977}, "sites": [["Cu", "4c", 0.2513, 0.2513, 0.375], ["Ga", "4a", 0, 0.2492, 0], ["Cr", "4b", 0.5, 0.2505, 0], ["O", "8d", 0.0307, 0.2493, 0.7505], ["O", "8d", 0.2496, 0.4693, 0.0001]]}}, "notes_on_the_results": {"notes": ["Through its 4 O, Cu shares corners with 6 Ga and 6 Cr. Through its 6 O, Ga shares edges with 2 Ga and 4 Cr, and corners with 6 Cu. Through its 6 O, Cr shares edges with 4 Ga and 2 Cr, and corners with 6 Cu.", "The formation energy is relative to fcc Cu, α-Ga, Cr's fitted energy and O₂'s fitted energy.", "Occupations of the d shells' natural orbitals, out of 1 for each spin, with U = 1 eV on Cr: Cr, majority 0.98, 0.97, 0.95, 0.33, 0.32 and minority 0.25, 0.24, 0.09 × 2, 0.08.", "The electrons with a U may settle in several states, and this is the lowest that a search found in this cell.", "The band gap is direct, at a point near k = (0, 0, 0.08). Both edges of the gap belong to the majority spin. The valence bands are as high at a point near k = (0, 0, 0.22), to within 0.01 eV. Here k is in the reciprocal axes of the conventional cell.", "The crystal has moments on Cu, which has no U, and in our tests on such compounds the gap in r²SCAN+U was typically a third of HSE06's."]}, "run_times": {"relaxation_and_ground_state": ["The learned potential PET-OMat, first guess at the structure, which DFT may not use (28 atoms): 12 s on 4 vCPUs (Intel Xeon).", "r²SCAN+U single point, 7 runs (28 atoms): from 19 s (3×3×3 k-mesh, spin-polarised, light settings) to 94 s (64 k-points, spin-polarised, light settings) on 4 vCPUs, summing to 5.4 min.", "r²SCAN+U single point, 36 runs (spin-polarised): from 14 s (56 atoms, 32 k-points, light settings) to 2.4 min (28 atoms, 64 k-points, light settings) on 16 vCPUs, summing to 27 min.", "r²SCAN+U search for the lowest filling of the orbitals, 2 runs (28 atoms, 8 k-points, spin-polarised, light settings): 22 s to 7.7 min each on 4 vCPUs (Intel Xeon).", "r²SCAN+U single point, 2 runs (28 atoms, spin-polarised): 2.1 min (36 k-points) and 2.6 min (64 k-points, light settings) on 4 vCPUs (Intel Xeon).", "r²SCAN+U single point, 5 runs (spin-polarised): from 53 s to 3.0 min (both of those: 28 atoms, 64 k-points, light settings) on 16 vCPUs, summing to 11 min.", "r²SCAN+U relaxation, 2 runs (28 atoms, spin-polarised): 7.2 min (150 k-points, 6 steps) and 15 min (294 k-points, 13 steps) on 16 vCPUs.", "r²SCAN+U relaxation, 9 runs (spin-polarised): from 43 s (56 atoms, 36 k-points, 6 steps) to 4.0 min (28 atoms, 150 k-points, 8 steps) on 16 vCPUs, summing to 18 min.", "r²SCAN+U single point with band energies, 3 runs (28 atoms, 150 k-points, spin-polarised): from 27 s (bands at 6 k-points) to 35 s (bands at 67 k-points) on 16 vCPUs (AMD EPYC), summing to 92 s.", "Together these used 22 vCPU-hours."]}}